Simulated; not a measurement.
{"formula": "VNi4Al3", "space_group": "P4/mmm", "property": "relaxed structure and formation energy", "method": {"name": "r²SCAN", "program": "dft", "known_error": "On magnetic metals in our tests, it missed measured formation enthalpies by 0.08 eV per atom and volumes by 2% on average. Its competing phases and elements may have used any of our builds. Put on one zero, their energies agreed within 0.13 meV per atom in nine of ten, but about one magnetic run in fifty ended in another state."}, "notes": ["A learned potential took the relaxation's first steps, and DFT finished it. No distortion of lower symmetry was looked for, except any that an order of spins or orbitals brings, so the crystal may be unstable against one.", "The hull is built from a list of measured and predicted phases of these elements, in the same method. Most of those were relaxed by a learned potential and then loosely by DFT, which in a few left the potential's cell as it was.", "In our tests the cohesive energies of 22 transition metals missed by 0.4 eV per atom on average, and a compound carries its elements' errors in proportion.", "The states at the Fermi level are averaged over about 0.1 eV.", "A label such as Al1 counts that element's sites, in the structure's order.", "The formation energy is relative to bcc V, ferromagnetic fcc Ni and fcc Al.", "Our list of phases has no other structure of this formula, so none was compared."], "caution": "Some of these results are doubtful; see the notes after them.", "structure": {"cell": {"a": 4.101, "c": 5.644}, "sites": [["V", "1a", 0, 0, 0], ["Ni", "4i", 0, 0.5, 0.2409], ["Al", "1b", 0, 0, 0.5], ["Al", "1c", 0.5, 0.5, 0], ["Al", "1d", 0.5, 0.5, 0.5]], "relaxed_in": "r²SCAN", "before_relaxation": {"source": "a calculated one from the Alexandria database", "space_group": "P4/mmm", "cell": {"a": 4.146, "c": 5.675}, "sites": [["V", "1a", 0, 0, 0], ["Ni", "4i", 0, 0.5, 0.2407], ["Al", "1b", 0, 0, 0.5], ["Al", "1c", 0.5, 0.5, 0], ["Al", "1d", 0.5, 0.5, 0.5]]}}, "values": {"formation_energy_eV_per_atom": -0.528, "energy_above_hull_meV_per_atom": 30, "cohesive_energy_eV_per_atom": 4.79, "band_gap_eV": 0.0, "states_at_fermi_level_per_eV_per_atom": 0.53, "unenhanced_sommerfeld_coefficient_mJ_per_K2_per_mol_of_atoms": 1.25, "density_g_per_cm3": 6.41, "volume_Å3_per_atom": 11.87, "magnetic_order": "antiferromagnetic", "kind_of_order_is_decided_in_this_method": false, "net_moment_μB_per_formula_unit": 0.0, "dimensions_of_bonding": 3, "is_polar": false, "nearest_neighbours_Å": {"Ni–Al": 2.46, "V–Ni": 2.46}, "neighbours": {"V": "8 Ni at 2.46 Å and 6 Al (2 at 2.82 and 4 at 2.90 Å)", "Ni": "2 V at 2.46 Å, 6 Al (2 at 2.46 and 4 at 2.52 Å) and 6 Ni (1 at 2.72, 4 at 2.90 and 1 at 2.93 Å)", "Al1": "8 Ni at 2.52 Å, 2 V at 2.82 Å and 4 Al at 2.90 Å", "Al2": "8 Ni at 2.46 Å, 2 Al at 2.82 Å and 4 V at 2.90 Å", "Al3": "8 Ni at 2.52 Å and 6 Al (2 at 2.82 and 4 at 2.90 Å)"}, "lowest_mixture_of_other_formulas": [{"formula": "NiAl", "space_group": "Pm-3m", "share_of_atoms": 0.75, "formation_energy_eV_per_atom": -0.676, "structure_is_from": "the Materials Project"}, {"formula": "V3Ni2", "space_group": "P2/m", "share_of_atoms": 0.156, "formation_energy_eV_per_atom": -0.192, "structure_is_from": "the Materials Project"}, {"formula": "VNi2", "space_group": "Immm", "share_of_atoms": 0.094, "formation_energy_eV_per_atom": -0.226, "structure_is_from": "the Materials Project"}], "energy_above_that_mixture_meV_per_atom": 30}, "notes_on_the_results": {"notes": ["The magnetic order is undecided, since the lowest states are too close to rank with confidence. Only some starts reach its moments, and DFT often gives such a metal moments that the real one lacks, so this one's may not be real."]}, "run_times": {"relaxation_and_ground_state": ["The learned potential PET-OMat, first guess at the structure, which DFT may not use (8 atoms): 9 s on 4 vCPUs (Intel Xeon).", "r²SCAN single point, 12 runs: from 8 s (8 atoms, 512 k-points, light settings) to 30 s (16 atoms, 245 k-points, spin-polarised, light settings) on 4 vCPUs (AMD EPYC), summing to 2.9 min.", "r²SCAN single point, 3 runs (16 atoms, spin-polarised): from 16 s (250 k-points, light settings) to 18 s (256 k-points, light settings) on 16 vCPUs (AMD EPYC), summing to 50 s.", "r²SCAN relaxation, 2 runs (8 atoms, 392 k-points, 5 steps): 12 to 13 s each on 4 vCPUs (AMD EPYC).", "r²SCAN relaxation, 2 runs (4 steps): 9 s (8 atoms, 864 k-points) and 15 s (16 atoms, 200 k-points, spin-polarised) on 16 vCPUs (AMD EPYC).", "r²SCAN single point with band energies (16 atoms, 432 k-points, bands at 115 k-points, spin-polarised): 31 s on 16 vCPUs (AMD EPYC).", "Together these used 42 vCPU-minutes."]}}